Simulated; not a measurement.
{"formula": "Y3Co2In3", "space_group": "C2/m", "property": "plasma frequency and Fermi velocity", "method": {"name": "r²SCAN", "program": "The DFT code and BoltzTraP2 26.3.1", "known_error": "In our tests on 28 metals, its plasma frequencies missed the measured ones by 13% in the median and were mostly too high, most of all in the magnets Fe and FeSn, at 1.7 and 2.6 times the measured."}, "notes": ["BoltzTraP2 interpolated the bands from 1224 irreducible k-points. The sums over the Fermi surface are at 300 K, without spin–orbit coupling. The plasma frequency is Drude's, unscreened. All electrons are taken to have one mean free path λ, which isn't calculated. Correlations that make electrons heavier are left out.", "These are the figures of the magnetic order that is given, and can change much with that order.", "The remaining notes are on the crystal's structure and ground state.", "r²SCAN puts the magnetic metals Cr, Fe and Co too low in energy beside many of their compounds, so one that has been made can seem unstable, most of all where that element is among its competing phases.", "r²SCAN can give a metal moments that are too large, or that the real one lacks, and can choose the wrong order."], "caution": "The crystal's structure or ground state is in some doubt; see the notes after the results.", "values": {"plasma_frequency_eV": 2.04, "rms_fermi_velocity_1e5_m_per_s": 2.76, "resistivity_times_mean_free_path_1e-16_ohm_m2": 34.6, "lowest_plasma_frequency_eV": 1.51, "highest_plasma_frequency_eV": 2.56, "resistivity_times_mean_free_path_along_best_axis_1e-16_ohm_m2": 22.9, "resistivity_times_mean_free_path_along_worst_axis_1e-16_ohm_m2": 57.2}, "structure": {"cell": {"a": 17.476, "b": 4.154, "c": 5.076, "beta": 98.75}, "sites": [["Y", "2a", 0, 0, 0], ["Y", "4i", 0.162, 0, 0.5717], ["Co", "4i", 0.2298, 0, 0.0808], ["In", "2d", 0, 0.5, 0.5], ["In", "4i", 0.3655, 0, 0.9283]], "relaxed_in": "r²SCAN", "starting_structure": "a calculated one from the Alexandria database"}, "ground_state": {"method": "r²SCAN", "program": "dft", "energy_above_hull_meV_per_atom": 92, "magnetic_order": "antiferromagnetic", "kind_of_order_is_decided_in_this_method": false}, "notes_on_the_results": {"notes": ["The plasma frequency is 2.56 eV along b, 1.92 at 7° from c and 1.51 at 7° from the normal to the bc plane, with a root mean square of 2.04. On their own k-mesh, these sums have 0.48 states per eV and atom at the Fermi level.", "The resistivity times λ is 22.9 × 10⁻¹⁶ Ω m² along b, 39.2 at 14° from c and 57.2 at 14° from the normal to the bc plane, with a harmonic mean of 34.6.", "The remaining notes are on the crystal's structure and ground state.", "The magnetic order is undecided, since the lowest states are too close to rank with confidence."]}, "run_times": {"this_property": ["r²SCAN single point with band energies, 9 runs (16 atoms, 288 k-points, spin-polarised): from 65 s (bands at 64 k-points) to 2.4 min (bands at 408 k-points) on 16 vCPUs (AMD EPYC), summing to 16 min.", "BoltzTraP2, band interpolation and Boltzmann transport, 4 runs (16 atoms, 20 bands): from 5 s (64 irreducible k-points) to 12 s (1,224 irreducible k-points) on 4 vCPUs (AMD EPYC), summing to 28 s.", "Together these used 4.3 vCPU-hours."]}}